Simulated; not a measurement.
{"formula": "Ca2YSbO6", "space_group": "R-3", "property": "quasiparticle band gap", "method": {"name": "G₀W₀ from r²SCAN, without phonons or spin–orbit coupling, but for the values that name the coupling", "program": "dft", "known_error": "In our tests on 25 oxides such as SnO₂, CaO and LaAlO₃, G₀W₀ from r²SCAN missed 12 measured band gaps by 0.4 eV on average, either way, and lay 0.3 above 13 edges of absorption."}, "notes": ["For the gap with spin–orbit coupling, each band edge is moved as the coupling moves it in r²SCAN.", "Excitons absorb light below this gap: by some tens of meV in a covalent semiconductor, by up to several tenths of an eV in an oxide, and by 1 to 4 eV where molecular ions or separate groups, such as NO₂⁻ or VO₄³⁻, hold them.", "The DFT code gives the quasiparticle levels, and our own scripts extrapolate them in plane waves and k-points and interpolate them onto a denser mesh of k-points.", "Coordinates of k are in the reciprocal axes of the conventional cell."], "caution": "Some of these results are doubtful; see the notes after them.", "structure": {"cell": {"a": 5.765, "c": 13.951}, "sites": [["Ca", "6c", 0, 0, 0.2703], ["Y", "3a", 0, 0, 0], ["Sb", "3b", 0, 0, 0.5], ["O", "18f", 0.0331, 0.416, 0.2506]], "relaxed_in": "r²SCAN", "starting_structure": "a calculated one, made by putting other elements into a structure from the Materials Project or the Crystallography Open Database and relaxing it with the learned potential PET-OMat"}, "values": {"band_gap_eV": 6.52, "gap_type": "indirect", "valence_top_at": "zone-boundary point k = (0.5, 0, 0.5)", "conduction_bottom_at": "Γ", "least_direct_gap_eV": 6.81, "least_direct_gap_at": "Γ", "numerical_error_eV": 0.07, "quasiparticle_weight_at_valence_top": 0.78, "quasiparticle_weight_at_conduction_bottom": 0.84, "gap_between_the_same_states_in_r²SCAN_eV": 4.79, "gap_between_the_same_states_with_bare_exchange_eV": 14.4, "band_gap_with_spin_orbit_eV": 6.53, "least_direct_gap_with_spin_orbit_eV": 6.81}, "ground_state": {"method": "r²SCAN", "program": "dft", "energy_above_hull_meV_per_atom": 26, "band_gap_eV": 4.79, "band_gap_with_spin_orbit_eV": 4.79, "magnetic_order": "none"}, "notes_on_the_results": {"notes": ["Those differ slightly, which adds to the error of any difference between the runs, and can by itself fail a check.", "On 50 k-points, with the screening and the empty bands cut off at 100 eV, G₀W₀'s gap is an unconverged 6.21 eV. Extrapolating the mesh, from 16 and 50 points, changes that by 0.00 eV. Extrapolating the basis, by runs with harder PAW files and cutoffs of up to 260 eV on a coarser mesh, and by a remainder that is fitted to higher cutoffs in small cells, changes it by +0.32 eV. An edge lies between the mesh's points, where the correction is interpolated. The numerical error is about ±0.07 eV, mostly from the basis.", "Spin–orbit coupling changes r²SCAN's gap by under 0.02 eV.", "The remaining notes are on the crystal's structure and ground state.", "The crystal lies 26 meV per atom above another structure of this formula, one from our own calculations in space group P2_1/c."]}, "run_times": {"this_property": ["G₀W₀@r²SCAN quasiparticle energies with their ground state, 3 runs (10 atoms, 345 bands, 100 eV screening cutoff): from 7 s (4 k-points) to 32 s (50 k-points) on 4 vCPUs (Intel Xeon), summing to 51 s.", "G₀W₀@r²SCAN quasiparticle energies with their ground state, 3 runs (10 atoms, 4 k-points): from 40 s (371 bands, 105 eV screening cutoff) to 3.4 min (1,318 bands, 260 eV screening cutoff) on 4 vCPUs, summing to 5.0 min.", "r²SCAN single point with band energies (10 atoms, 4×4×4 k-mesh, bands at 10 k-points): 7 s on 4 vCPUs (Intel Xeon).", "r²SCAN+SOC single point with band energies (10 atoms, 4×4×4 k-mesh, with a search for the band edges over many further k-points): 5 s on 16 vCPUs (AMD EPYC).", "Together these used 25 vCPU-minutes."]}}